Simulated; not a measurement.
{"material": "amorphous Ti₆₁Nb₃₉ oxide", "nominal_atomic_percent": {"Nb": 12.21, "O": 68.7, "Ti": 19.09}, "how_its_cells_were_made": "The learned potential PET-MAD-S 1.6 cooled 6 melts of about 99 atoms (starting temperature 3100 to 3700 K) at 68 to 82 K/ps, with its pressure corrected to DFT's, to 45% of their starting temperature, and then to 300 K in a few ps. VASP, in r²SCAN+rVV10 without spin, then relaxed each glass's atoms and volume at 0 K. Springs kept the hot anions from pairing. So fast a quench leaves more disorder than a real glass has, and the composition may really crystallise or unmix.", "cell": "Number 4 of 6. One cell's values scatter about the glass's.", "atoms_in_the_cell": {"Nb": 12, "O": 68, "Ti": 19}, "structure": {"method": "A learned potential's quench, last relaxed in r²SCAN+rVV10 by our DFT code.", "cubic_cell_side_angstrom": 10.699, "positions_angstrom": {"Nb": [[1.31, 6.79, 9.29], [1.49, 1.07, 0.96], [8.6, 2.42, 9.77], [5.99, 6.82, 1.88], [9.07, 4.26, 1.73], [5.45, 6.67, 5.45], [7.81, 8.87, 4.26], [3.53, 8.95, 5.02], [8.83, 3.67, 6.92], [7.12, 1.55, 2.69], [10.68, 2.42, 3.99], [3.68, 4.06, 8.65]], "O": [[3.48, 10.17, 6.34], [0.67, 6.05, 4.76], [5.56, 10.35, 0.11], [7.83, 3.71, 8.57], [5.63, 2.15, 1.47], [7.48, 0.05, 4.13], [1.35, 8.82, 5.34], [5.74, 0.62, 7.15], [3.55, 1.96, 5.46], [9.92, 5.15, 7.22], [3.6, 7.13, 5.62], [2.27, 1.95, 7.91], [9.64, 9.1, 4.09], [7.83, 6.76, 8.73], [9.65, 8.24, 7.29], [1.49, 0.07, 9.92], [2.77, 9.48, 3.38], [5.24, 5.14, 1.29], [0.21, 10.54, 1.8], [0.83, 0.75, 4.15], [8.2, 5.83, 1.21], [7.33, 8.08, 2.66], [5.4, 8.6, 4.7], [4.49, 3.71, 3.47], [0.24, 5.39, 1.49], [1.88, 4.95, 9.51], [6.38, 2.14, 4.55], [9.85, 3.91, 10.63], [9.02, 1.87, 3.5], [0.39, 10.61, 7.4], [8.98, 8.7, 0.03], [0.81, 8.24, 2.42], [10.01, 2.47, 8.35], [1.34, 2.42, 10.27], [1.71, 8.68, 8.62], [2.98, 9.98, 0.94], [5.5, 0.17, 2.89], [4.69, 5.59, 8.86], [6.77, 9.03, 8.6], [10.31, 6.64, 9.83], [9.98, 4.31, 3.38], [7.65, 9.67, 6.24], [3.1, 1.69, 1.68], [8.17, 2.59, 0.99], [4.56, 7.87, 1.96], [4.3, 8.26, 9.28], [3.97, 0.15, 8.89], [10.55, 3.25, 5.74], [1.81, 3.77, 4.1], [1.26, 6.7, 7.37], [7.6, 4.33, 5.67], [2.53, 4.39, 6.72], [2.26, 7.61, 0.09], [9.82, 0.85, 10.23], [2.49, 4.31, 1.58], [7.36, 3.75, 2.85], [7.63, 7.31, 5.44], [0.51, 2.54, 1.9], [7.93, 0.14, 1.65], [2.61, 6.52, 2.92], [3.97, 3.33, 10.3], [7.28, 1.15, 9.39], [6.1, 5.98, 3.71], [5.95, 7.16, 7.18], [8.37, 1.78, 6.44], [6.53, 7.31, 0.07], [4.97, 4.81, 5.66], [4.69, 2.87, 7.68]], "Ti": [[8.5, 7.02, 10.37], [4.27, 3.63, 1.54], [0.73, 1.26, 8.59], [7.84, 8.09, 7.22], [7.07, 0.78, 5.87], [2.99, 9.52, 9.79], [4.61, 0.44, 1.45], [5.96, 10.59, 9.05], [0.62, 8.84, 7.06], [0.83, 5.14, 6.27], [1.25, 5.34, 3.13], [6.32, 4.0, 4.32], [2.53, 8.05, 1.91], [3.4, 3.65, 5.08], [3.85, 1.22, 7.18], [5.69, 7.21, 9.07], [9.36, 10.3, 0.76], [1.1, 4.06, 0.41], [0.68, 9.58, 3.7]]}}, "density": {"method": "The volume that VASP's r²SCAN+rVV10 gave after the learned potential's quench.", "known_error": "It was 4% from the measured density (root mean square) in 45 oxide glasses and dense films.", "g_per_cm3": 4.22}, "thermal_conductivity": {"method": "Calculated by the harmonic theory of Allen and Feldman, in r²SCAN+rVV10 without spin, by our plane-wave PAW DFT code. That relaxed the cell's atoms again at its volume, to 0.003 eV/Å, and found its force constants by perturbation theory, at 500 eV and Γ. They were interpolated to 4×4×4 wavevectors, with the long-ranged forces of the Born charges. A mode's diffusivity sums its couplings to the others by the heat flux, and we gave that sum's delta function a Gaussian's standard deviation of 1.2 meV, which is four spacings of the lower half of the modes. The modes have Bose–Einstein statistics, and the structure is frozen at every temperature. Anharmonicity, the long free paths of sound waves, any electrons' heat and a film's interfaces are left out.", "known_error": "It usually reads low, and it failed its check on films. For about 55 bulk oxide glasses at room temperature, it gave a median 0.8 of the measured value, and 0.65 to 1.1 for eight in ten. About a quarter of those were measured as diffusivities, which we multiplied by our own heat capacities. For 19 oxide and nitride films the median was 0.8 too, but that range was 0.5 to 1.6, and it predicted the changes between one laboratory's films no better than assuming none. In–Zn and In–Ga–Zn oxides read 0.45 to 0.75, and no oxide of Hf or Zr could be checked. Other temperatures are nearly unchecked, and the cold values can be much lower still, as Si₃N₄'s was at 100 K.", "cautions": ["Some of these results are doubtful; see the notes after them."], "at_300_k_w_per_m_k": 1.03, "along_x_y_and_z_at_300_k_w_per_m_k": [1.07, 0.985, 1.03], "by_temperature_w_per_m_k": {"100 K": 0.485, "150 K": 0.692, "200 K": 0.842, "250 K": 0.95, "300 K": 1.03, "400 K": 1.13, "500 K": 1.19, "600 K": 1.23}, "notes_on_the_results": {"cautions": ["In this cell, some interpolated modes away from Γ are imaginary, and are left out."]}}, "dielectric_response": {"method": "Perturbation theory in r²SCAN+rVV10 by our DFT code, on a shifted 2×2×2 mesh, with the ions' part from the harmonic modes at Γ. One soft mode can dominate that part in a cell.", "known_error": "These weren't themselves checked against measurements. In 356 oxide cells both constants were a median 2% above those of a method in VASP, whose static constant erred by about 25% against measured oxides. That one was 1.6 to 1.8 times too high for five of nine films with much La or Zr, and only 0.4 to 0.6 of the four highest measured constants, those of Nb₂O₅, SrTa₂O₆, LaLuO₃ and a bismuth borate.", "electronic_dielectric_constant": 5.23, "static_dielectric_constant": 28.2, "mean_born_charges_e": {"Nb": 6.23, "O": -2.63, "Ti": 5.48}}, "run_times": ["r²SCAN+rVV10 relaxation, perturbation theory with a field and Allen–Feldman sums in our DFT code (99 atoms): 574 s on 16 vCPUs (AMD EPYC)."]}